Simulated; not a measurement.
{"formula": "ScCuIn2", "space_group": "Cmcm", "property": "relaxed structure and formation energy", "method": {"name": "r²SCAN", "program": "dft", "known_error": "On alloys and other crystals with few anions or none in our tests, it missed measured formation enthalpies by 0.05 eV per atom and volumes by 1.5% on average. Its competing phases and elements may have used any of our builds. Put on one zero, their energies agreed within 0.13 meV per atom in nine of ten, but about one magnetic run in fifty ended in another state."}, "notes": ["A learned potential took the relaxation's first steps, and DFT finished it. No distortion of lower symmetry was looked for, except any that an order of spins or orbitals brings, so the crystal may be unstable against one.", "The hull is built from a list of measured and predicted phases of these elements, in the same method. Most of those were relaxed by a learned potential and then loosely by DFT, which in a few left the potential's cell as it was.", "In our tests the cohesive energies of 22 transition metals missed by 0.4 eV per atom on average, and a compound carries its elements' errors in proportion.", "The states at the Fermi level are averaged over about 0.1 eV.", "The formation energy is relative to hcp Sc (ferromagnetic in r²SCAN, unlike the real metal; the moments lower that metal by about 40 meV per Sc atom), fcc Cu and tetragonal In."], "values": {"formation_energy_eV_per_atom": -0.329, "energy_above_hull_meV_per_atom": 58, "cohesive_energy_eV_per_atom": 3.51, "band_gap_eV": 0.0, "states_at_fermi_level_per_eV_per_atom": 0.44, "unenhanced_sommerfeld_coefficient_mJ_per_K2_per_mol_of_atoms": 1.04, "density_g_per_cm3": 7.12, "volume_Å3_per_atom": 19.71, "magnetic_order": "none", "dimensions_of_bonding": 3, "is_polar": false, "nearest_neighbours_Å": {"Cu–In": 2.66, "Sc–Cu": 2.92}, "neighbours": {"Sc": "3 Cu (1 at 2.92 and 2 at 3.11 Å) and 10 In (4 at 3.07, 2 at 3.35 and 4 at 3.37 Å)", "Cu": "6 In (2 at 2.66 and 4 at 2.69 Å) and 3 Sc (1 at 2.92 and 2 at 3.11 Å)", "In": "3 Cu (1 at 2.66 and 2 at 2.69 Å), 4 In (1 at 2.89, 1 at 2.92 and 2 at 3.25 Å) and 5 Sc (2 at 3.07, 1 at 3.35 and 2 at 3.37 Å)"}, "shortest_distances_of_other_pairs_Å": {"Sc–Sc": 3.88}, "lowest_mixture_of_other_formulas": [{"formula": "ScIn2", "space_group": "Cmmm", "share_of_atoms": 0.375, "formation_energy_eV_per_atom": -0.467, "structure_is_from": "the Materials Project"}, {"formula": "ScCu4In", "space_group": "F-43m", "share_of_atoms": 0.375, "formation_energy_eV_per_atom": -0.3, "structure_is_from": "the Materials Project"}, {"formula": "ScIn3", "space_group": "Pm-3m", "share_of_atoms": 0.25, "formation_energy_eV_per_atom": -0.396, "structure_is_from": "the Materials Project"}], "energy_above_that_mixture_meV_per_atom": 58}, "structure": {"cell": {"a": 4.257, "b": 10.368, "c": 7.146}, "sites": [["Sc", "4c", 0, 0.0729, 0.25], ["Cu", "4c", 0, 0.7912, 0.25], ["In", "8f", 0, 0.364, 0.0456]], "relaxed_in": "r²SCAN", "before_relaxation": {"source": "a calculated one from the Alexandria database", "space_group": "Cmcm", "cell": {"a": 4.296, "b": 10.519, "c": 7.192}, "sites": [["Sc", "4c", 0, 0.0716, 0.25], ["Cu", "4c", 0, 0.7923, 0.25], ["In", "8f", 0, 0.3647, 0.0441]]}}, "notes_on_the_results": {"notes": ["Another structure of this formula, one from Alexandria in space group I4/mmm, lies 47 meV per atom below the crystal. That structure has a formation energy of −0.376 eV per atom and 19.4 Å³ per atom, and is listed with 8 atoms in its primitive cell. On its own mesh of k-points, that structure's gap is zero in r²SCAN.", "No lower state came from starting with parallel or opposed spins."]}, "run_times": {"relaxation_and_ground_state": ["The learned potential PET-MAD, first guess at the structure, which DFT may not use (8 atoms): 18 s on 4 vCPUs (AMD EPYC).", "r²SCAN single point, 8 runs (8 atoms): from 15 s (300 k-points, light settings) to 57 s (576 k-points) on 4 vCPUs (Intel Xeon), summing to 4.3 min.", "r²SCAN single point, 4 runs (16 atoms, spin-polarised, light settings): from 9 s (120 k-points) to 31 s (150 k-points) on 16 vCPUs, summing to 88 s.", "r²SCAN relaxation, 2 runs (8 atoms): 13 s (576 k-points, 3 steps) and 14 s (240 k-points, 4 steps) on 16 vCPUs (Intel Xeon).", "r²SCAN single point with band energies (8 atoms, 288 k-points, bands at 244 k-points): 20 s on 16 vCPUs (Intel Xeon).", "Together these used 54 vCPU-minutes."]}}